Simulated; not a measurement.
{"formula": "CaYPd5Si2", "space_group": "P4/mmm", "property": "Bader charges", "method": {"name": "r²SCAN, with Bader's analysis of the density", "program": "our DFT code", "known_error": "In our tests on over 100 crystals, our DFT code's and VASP's mean charges of an element differed by 0.01 e in the median, and by about 0.3 e at most, in perchlorates, where our DFT code's match a calculation with all the electrons."}, "notes": ["Sites are numbered by element in the order of the structure's list, and are given only where an element's atoms differ by 0.05 e or more.", "A Bader charge is not an oxidation state: in a salt it's usually smaller, and in an alloy it also counts how the atoms share the space.", "Our own script averages the atoms' charges, and gives any maximum of the density on a bond between two like atoms of a non-metal or metalloid to those atoms.", "Electrons between the atoms, as in an electride, count as an atom's unless the density has a maximum there."], "values": {"mean_charges_e": {"Ca": 1.34, "Y": 1.85, "Pd": -0.74, "Si": 0.26}, "charges_of_unlike_sites_e": {"Pd1": -0.55, "Pd2": -0.79}, "mean_basin_volumes_Å3": {"Ca": 11.7, "Y": 14.7, "Pd": 19.7, "Si": 14.3}}, "structure": {"cell": {"a": 4.166, "c": 8.861}, "sites": [["Ca", "1a", 0, 0, 0], ["Y", "1b", 0, 0, 0.5], ["Pd", "1c", 0.5, 0.5, 0], ["Pd", "4i", 0, 0.5, 0.2348], ["Si", "2h", 0.5, 0.5, 0.366]], "relaxed_in": "r²SCAN", "starting_structure": "a calculated one from the Alexandria database"}, "ground_state": {"method": "r²SCAN", "program": "our DFT code", "energy_above_hull_meV_per_atom": 43, "magnetic_order": "none"}, "run_times": {"this_property": ["Our DFT code, r²SCAN single point with Bader charges (9 atoms, 576 k-points): 25 s on 4 vCPUs (AMD EPYC)."]}}